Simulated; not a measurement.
{"property": "hyperfine couplings of a paramagnetic defect, as ESR and ENDOR would see them", "host": "wurtzite GaN", "formula": "GaN", "defect": "F on a site of N next to F on a site of N", "symbol": "F_N–F_N", "charge": 1, "spin_S": "1/2", "method": "Every coupling is calculated by DFT, and not measured, in the plane-wave PAW program VASP 6.6.1 (a patched build), with the tensors as in Szász, Hornos, Marsman and Gali (Phys. Rev. B 88, 075202). Each is under its method's name: the screened hybrid HSE06; DD-PBE0, an unscreened hybrid with a share of 1/ε∞ = 0.184 of exact exchange (with ε∞ from r²SCAN in our DFT code); the meta-GGA r²SCAN; or the GGA PBEsol. With less exact exchange a trapped carrier tends to spread further. The cell has 156 sites, on r²SCAN's lattice from our DFT code, with one mean-value k-point, a cutoff of 405 eV and the PAW files F, Ga_d_GW and N. The starting structure and the spin came from an earlier search over sites, shapes and spins, in r²SCAN and HSE06 in our DFT code. HSE06 relaxed it at that spin, aiming at forces under 0.05 eV/Å. Each method was then made self-consistent at that one structure and spin, from HSE06's orbitals. To show the one k-point's error, which is probably smaller in the hybrids, PBEsol was also run on a 2×2×2 Monkhorst–Pack mesh. The contact term includes VASP's perturbative term for the core's polarisation at F and N, which VASP finds with a GGA's potential in every method. It leaves out the frozen core's polarisation at Ga. The calculation is scalar-relativistic, with no spin–orbit coupling, and so has no g shift and no orbital term. It has no vibrations either. Nuclear spins, moments and abundances are from EasySpin's table, after Stone (IAEA INDC(NDS)-0658 and 0650).", "lab_check": "For nuclei other than transition-metal guests' own, the method passed its check against 73 measured couplings of 45 centres: HSE06's median error in a coupling's size was 7%, with 65 within 30%. DD-PBE0's was 7%, r²SCAN's 10% and PBEsol's 19%. HSE06's median error in 16 measured quadrupole couplings' sizes was 8%, and 58 of 71 centres had the point group of their source's model. Signs weren't checked, and many of the measured values were read from abstracts or from others' tables. Another 8 measured centres have no finished calculation.", "known_error": "In tests in HSE06 on a few centres, the largest coupling of the atom with the most spin changed by up to 7% in a cell twice as large (5 centres, in SiC, AlN, Si₃N₄ and HfO₂), by up to 3% with a higher cutoff and finer grids (9 centres), and by under 1% when relaxed further (10). In the first two of those tests, weaker couplings changed by up to 11% and 6%. All of those were at the Γ point. For five more centres in smaller cells of InGaZnO₄, In₂O₃ and ZnO, three of them at a mean-value point, the higher cutoff and finer grids changed none by over 4%. In narrower gaps the spin reaches further, and the errors are larger: for Se⁺ in Si, in PBEsol, 512 sites on a mesh changed the nearest Si's coupling by about 20%, and a weaker one by over a factor of two. Each PAW file was tested on a few small radicals or free ions, against all-electron X2C in PySCF in the same functional, with the coupling's operator by our own code. Each isotope below has VASP's error in a for the worst test with s-like spin, and for the worst with pure p or d spin, whose a comes from polarisation alone, where there was such a test. Those errors are percentages of the all-electron HSE06 value, and a positive one lies on the side away from zero. With p or d spin, much of r²SCAN's and PBEsol's difference from HSE06 in a is this error in the core's treatment, so b and the atoms' spins compare the functionals more fairly. The field gradients weren't tested in that way. Quadrupole couplings of B, Zn, Ga, Ge and In may be somewhat off. Searching 61 defects again, with three times the random moves, found a lower state at 7 of their 183 stable charges (4%).", "definitions": "Couplings are for H = S·A·I, with the state's whole spin S, and include the sign of the isotope's magnetic moment. The isotropic part a is the contact term. The axial part b is half of the dipolar principal value of largest size, so an axial tensor has a + 2b along its axis and a − b across it. At g = 2, 28.0 MHz splits a line by 1 mT. Vzz is the electric field gradient's principal value of largest size, and η is |Vxx − Vyy|/|Vzz|. In the methods other than HSE06, b and Vzz are from the principal values whose axes lie nearest to HSE06's. An atom's spin is the net spin, in electrons, of all the space that is nearer to it than to any other atom, so a vacancy's is shared among its neighbours. The parts by angular momentum are those within its PAW sphere, which misses much of a diffuse orbital and can take in some of a neighbour's. Places are in Å from the defect's middle. They and the axes are in the Cartesian frame of the primitive cell below. A small v is a vacancy.", "notes": ["In the search this charge was never the lowest, at any Fermi level in the gap, so it would be seen only out of equilibrium, as after light or irradiation."], "structure_in_HSE06": {"in_words": "One F lies between the sites, with 3 Ga at 1.88 to 2.24 Å and 1 F at 2.22 Å. One F lies 0.69 Å from a 4-fold site of N, with 3 Ga at 1.94 to 2.27 Å and 1 F at 2.22 Å. A 4-fold site of N is empty, 1.83 Å from the F and 3.82 Å from the F. Those two atoms are 2.22 Å apart. Of the host's other atoms, these have drawn together: Ga–Ga from 3.18 to 2.51 Å.", "atoms_as_element_x_y_z_spin": ["F -0.31 0.04 0.34 0.03", "F 1.07 1.65 -0.30 0.00", "Ga 0.75 -1.43 0.81 0.16", "Ga -0.85 -1.69 -1.94 0.22", "Ga -0.67 -3.49 0.63 0.05", "Ga 2.67 2.15 0.67 0.00", "Ga -2.41 -0.72 0.55 0.13", "Ga 0.85 1.09 -2.23 0.00", "Ga -0.96 2.03 0.64 0.00", "N -2.48 1.12 -0.07 0.01", "N 2.49 3.90 -0.03 0.00"]}, "spin_on_all_atoms_by_element": {"HSE06": {"F": 0.03, "Ga": 0.63, "N": 0.34}, "DD-PBE0": {"F": 0.03, "Ga": 0.62, "N": 0.35}, "r²SCAN": {"F": 0.03, "Ga": 0.61, "N": 0.36}, "PBEsol": {"F": 0.03, "Ga": 0.6, "N": 0.37}, "PBEsol on the mesh": {"F": 0.03, "Ga": 0.6, "N": 0.37}}, "isotopes": {"¹⁹F": {"I": "1/2", "γ/2π_MHz/T": 40.078, "natural_abundance_percent": 100.0, "tests_on_radicals": {"with s-like spin": {"all_electron_a_in_HSE06_MHz": 999, "VASP's_error_percent": {"HSE06": -1, "r²SCAN": 7, "PBEsol": 0}}, "with pure p spin": {"all_electron_a_in_HSE06_MHz": 153, "VASP's_error_percent": {"HSE06": 32, "r²SCAN": 205, "PBEsol": 59}}, "VASP's_error_in_b_in_HSE06_percent": 1}}, "⁶⁹Ga": {"I": "3/2", "γ/2π_MHz/T": 10.248, "Q_barn": 0.171, "natural_abundance_percent": 60.108, "tests_on_radicals": {"with s-like spin": {"all_electron_a_in_HSE06_MHz": 1783, "VASP's_error_percent": {"HSE06": -1, "r²SCAN": -3, "PBEsol": 0}}, "with pure p spin": {"all_electron_a_in_HSE06_MHz": -310, "VASP's_error_percent": {"HSE06": 22, "r²SCAN": 31, "PBEsol": 5}}, "VASP's_error_in_b_in_HSE06_percent": -2}}, "¹⁴N": {"I": "1", "γ/2π_MHz/T": 3.078, "Q_barn": 0.02044, "natural_abundance_percent": 99.632, "tests_on_radicals": {"with s-like spin": {"all_electron_a_in_HSE06_MHz": 127, "VASP's_error_percent": {"HSE06": 2, "r²SCAN": 13, "PBEsol": 5}}, "with pure p spin": {"all_electron_a_in_HSE06_MHz": 26.2, "VASP's_error_percent": {"HSE06": 6, "r²SCAN": 67, "PBEsol": 22}}, "VASP's_error_in_b_in_HSE06_percent": 3}}}, "about_the_shells": "No symmetry was imposed on the runs. The approximate point group has those of the crystal's operations that keep the nearby atoms within 0.07 Å (0.2 Å in a flexible network, if its bonds match), and the main spins and their couplings within 15%, in HSE06 or on a mesh if one was run. Spins and tensors are averaged over it, since the supercell and its k-point often have less symmetry than the defect. Where they split like nuclei by more than that, the group found is too low. A shell is the nuclei of one element that lie about as far from the defect's middle and whose principal values match within about 5% of the largest, by symmetry or by chance. Its values are their mean, and its place, neighbours and axis are those of one of them. Only the defect's own atoms, those with the most spin and the most strongly coupled are given, and none that lies nearly as close to the defect's image in the next cell. The values are for one frozen structure, whose spin can be gathered on fewer atoms than ESR finds. A real centre that hops or tunnels between like distortions shows their average, and one on another of the host's sites may differ.", "approximate_point_group": "C1", "shells": [{"nucleus": "¹⁹F", "count": 1, "role": "the defect's own", "place_Å": "-0.31 0.04 0.34", "from_the_nearest_atom_with_the_most_spin_Å": 2.91, "neighbours": "2 Ga at 1.88 to 2.11 Å", "spin_on_each_atom": {"HSE06": 0.03, "DD-PBE0": 0.029, "r²SCAN": 0.029, "PBEsol": 0.029, "PBEsol on the mesh": 0.029}, "spin_in_its_sphere_in_HSE06": {"s": 0.001, "p": 0.01}, "isotropic_a_MHz": {"HSE06": 71.2, "DD-PBE0": 70.6, "r²SCAN": 81.1, "PBEsol": 72.0, "PBEsol on the mesh": 59.6}, "core's_part_of_a_in_HSE06_MHz": -14.9, "axial_b_MHz": {"HSE06": 29.1, "DD-PBE0": 28.9, "r²SCAN": 30.6, "PBEsol": 27.0, "PBEsol on the mesh": 27.2}, "principal_values_in_HSE06_MHz": [129, 42.9, 41.4], "axis_of_b_in_HSE06": "0.73 0.32 0.60"}, {"nucleus": "¹⁹F", "count": 1, "role": "the defect's own", "caution": "Some of these results are doubtful; see the notes after them.", "place_Å": "1.07 1.65 -0.30", "from_the_nearest_atom_with_the_most_spin_Å": 4.18, "neighbours": "2 Ga at 1.94 to 2.02 Å and 1 F at 2.22 Å", "spin_on_each_atom": {"HSE06": 0.001, "DD-PBE0": 0.001, "r²SCAN": 0.001, "PBEsol": 0.001, "PBEsol on the mesh": 0.001}, "isotropic_a_MHz": {"HSE06": 3.89, "DD-PBE0": 4.66, "r²SCAN": 5.05, "PBEsol": 9.77, "PBEsol on the mesh": 5.07}, "core's_part_of_a_in_HSE06_MHz": -0.11, "axial_b_MHz": {"HSE06": 0.76, "DD-PBE0": 0.77, "r²SCAN": 0.8, "PBEsol": 0.77, "PBEsol on the mesh": 0.82}, "principal_values_in_HSE06_MHz": [5.4, 3.54, 2.72], "axis_of_b_in_HSE06": "0.28 0.87 -0.41", "notes_on_the_results": {"caution": ["Between the one k-point and the mesh, PBEsol differs by over a third in this shell's largest hyperfine coupling, so every method is rough there."]}}, {"nucleus": "⁶⁹Ga", "count": 1, "role": "the one with the most spin in HSE06", "place_Å": "-0.85 -1.69 -1.94", "neighbours": "3 N at 1.95 to 1.99 Å", "spin_on_each_atom": {"HSE06": 0.223, "DD-PBE0": 0.216, "r²SCAN": 0.217, "PBEsol": 0.193, "PBEsol on the mesh": 0.192}, "spin_in_its_sphere_in_HSE06": {"s": 0.057, "p": 0.077, "d": 0.005}, "isotropic_a_MHz": {"HSE06": 1094, "DD-PBE0": 1073, "r²SCAN": 1110, "PBEsol": 998, "PBEsol on the mesh": 1001}, "axial_b_MHz": {"HSE06": 49.5, "DD-PBE0": 48.2, "r²SCAN": 49.4, "PBEsol": 42.3, "PBEsol on the mesh": 42.2}, "principal_values_in_HSE06_MHz": [1194, 1046, 1044], "axis_of_b_in_HSE06": "-0.16 0.05 0.99", "quadrupole_coupling_eQVzz/h_MHz": {"HSE06": 23.4, "DD-PBE0": 23.8, "r²SCAN": 22.7, "PBEsol": 24.8, "PBEsol on the mesh": 25.1}, "η_in_HSE06": 0.74}, {"nucleus": "⁶⁹Ga", "count": 1, "place_Å": "0.75 -1.43 0.81", "from_the_nearest_atom_with_the_most_spin_Å": 3.19, "neighbours": "1 F at 1.88 Å, 2 N at 1.92 to 1.93 Å and 1 Ga at 2.51 Å", "spin_on_each_atom": {"HSE06": 0.162, "DD-PBE0": 0.159, "r²SCAN": 0.16, "PBEsol": 0.147, "PBEsol on the mesh": 0.148}, "spin_in_its_sphere_in_HSE06": {"s": 0.055, "p": 0.069, "d": 0.006}, "isotropic_a_MHz": {"HSE06": 1088, "DD-PBE0": 1072, "r²SCAN": 1111, "PBEsol": 1005, "PBEsol on the mesh": 1025}, "axial_b_MHz": {"HSE06": 46.7, "DD-PBE0": 45.5, "r²SCAN": 47.0, "PBEsol": 40.5, "PBEsol on the mesh": 40.4}, "principal_values_in_HSE06_MHz": [1182, 1044, 1039], "axis_of_b_in_HSE06": "0.48 0.88 -0.05", "quadrupole_coupling_eQVzz/h_MHz": {"HSE06": 48.5, "DD-PBE0": 47.8, "r²SCAN": 47.2, "PBEsol": 44.7, "PBEsol on the mesh": 44.8}, "η_in_HSE06": 0.11}, {"nucleus": "⁶⁹Ga", "count": 1, "place_Å": "-2.41 -0.72 0.55", "from_the_nearest_atom_with_the_most_spin_Å": 3.09, "neighbours": "3 N at 1.93 to 1.96 Å", "spin_on_each_atom": {"HSE06": 0.133, "DD-PBE0": 0.131, "r²SCAN": 0.132, "PBEsol": 0.123, "PBEsol on the mesh": 0.12}, "spin_in_its_sphere_in_HSE06": {"s": 0.028, "p": 0.044, "d": 0.006}, "isotropic_a_MHz": {"HSE06": 535, "DD-PBE0": 542, "r²SCAN": 572, "PBEsol": 563, "PBEsol on the mesh": 538}, "axial_b_MHz": {"HSE06": 29.1, "DD-PBE0": 29.0, "r²SCAN": 29.8, "PBEsol": 27.1, "PBEsol on the mesh": 26.6}, "principal_values_in_HSE06_MHz": [593, 506, 505], "axis_of_b_in_HSE06": "0.71 -0.43 -0.56", "quadrupole_coupling_eQVzz/h_MHz": {"HSE06": 48.1, "DD-PBE0": 47.7, "r²SCAN": 46.6, "PBEsol": 46.4, "PBEsol on the mesh": 46.7}, "η_in_HSE06": 0.14}, {"nucleus": "⁶⁹Ga", "count": 1, "place_Å": "-0.67 -3.49 0.63", "from_the_nearest_atom_with_the_most_spin_Å": 3.13, "neighbours": "3 N at 1.97 to 1.99 Å and 1 Ga at 2.51 Å", "spin_on_each_atom": {"HSE06": 0.05, "DD-PBE0": 0.052, "r²SCAN": 0.042, "PBEsol": 0.059, "PBEsol on the mesh": 0.058}, "spin_in_its_sphere_in_HSE06": {"s": 0.004, "p": 0.011, "d": 0.016}, "isotropic_a_MHz": {"HSE06": 80.6, "DD-PBE0": 95.1, "r²SCAN": 78.1, "PBEsol": 144, "PBEsol on the mesh": 134}, "axial_b_MHz": {"HSE06": 21.1, "DD-PBE0": 20.5, "r²SCAN": 21.2, "PBEsol": 17.7, "PBEsol on the mesh": 17.6}, "principal_values_in_HSE06_MHz": [123, 64.9, 54.0], "axis_of_b_in_HSE06": "0.67 0.72 0.20", "quadrupole_coupling_eQVzz/h_MHz": {"HSE06": 20.3, "DD-PBE0": 20.2, "r²SCAN": 19.7, "PBEsol": 19.8, "PBEsol on the mesh": 19.7}, "η_in_HSE06": 0.96}, {"nucleus": "⁶⁹Ga", "count": 1, "place_Å": "-2.36 -0.77 -4.60", "from_the_nearest_atom_with_the_most_spin_Å": 3.2, "neighbours": "4 N at 1.94 to 1.95 Å", "spin_on_each_atom": {"HSE06": 0.01, "DD-PBE0": 0.011, "r²SCAN": 0.011, "PBEsol": 0.011, "PBEsol on the mesh": 0.011}, "spin_in_its_sphere_in_HSE06": {"s": 0.003, "p": 0.006, "d": 0.001}, "isotropic_a_MHz": {"HSE06": 62.5, "DD-PBE0": 64.4, "r²SCAN": 69.6, "PBEsol": 72.5, "PBEsol on the mesh": 71.4}, "axial_b_MHz": {"HSE06": 4.47, "DD-PBE0": 4.5, "r²SCAN": 4.73, "PBEsol": 4.46, "PBEsol on the mesh": 4.39}, "principal_values_in_HSE06_MHz": [71.4, 58.1, 57.9], "axis_of_b_in_HSE06": "-0.26 0.17 0.95", "quadrupole_coupling_eQVzz/h_MHz": {"HSE06": 3.64, "DD-PBE0": 3.66, "r²SCAN": 3.69, "PBEsol": 3.69, "PBEsol on the mesh": 3.79}, "η_in_HSE06": 0.57}, {"nucleus": "¹⁴N", "count": 1, "place_Å": "-2.39 -0.75 -2.66", "from_the_nearest_atom_with_the_most_spin_Å": 1.95, "neighbours": "4 Ga at 1.94 to 1.95 Å", "spin_on_each_atom": {"HSE06": 0.072, "DD-PBE0": 0.072, "r²SCAN": 0.074, "PBEsol": 0.069, "PBEsol on the mesh": 0.068}, "spin_in_its_sphere_in_HSE06": {"s": 0.01, "p": 0.044}, "isotropic_a_MHz": {"HSE06": 28.6, "DD-PBE0": 28.2, "r²SCAN": 30.1, "PBEsol": 26.8, "PBEsol on the mesh": 26.9}, "core's_part_of_a_in_HSE06_MHz": -2.86, "axial_b_MHz": {"HSE06": 3.28, "DD-PBE0": 3.26, "r²SCAN": 3.39, "PBEsol": 2.97, "PBEsol on the mesh": 2.96}, "principal_values_in_HSE06_MHz": [35.2, 25.4, 25.3], "axis_of_b_in_HSE06": "0.57 -0.36 0.74", "quadrupole_coupling_eQVzz/h_MHz": {"HSE06": 0.23, "DD-PBE0": 0.24, "r²SCAN": 0.25, "PBEsol": 0.26, "PBEsol on the mesh": 0.27}, "η_in_HSE06": 0.9}], "agreement_between_methods": {"about": "Each is against HSE06. The overlap is 1 − Σ|s − s′|/Σ(|s| + |s′|) over all atoms, and is 1 where their spins are the same. The counts and the mean are over the shells above that have a principal value of 5 MHz or more in HSE06, and the mean is of the changes' sizes, in the principal value whose axis lies nearest to that of HSE06's largest.", "DD-PBE0": {"overlap_of_the_atoms'_spins": 0.99, "shells_with_the_same_sign_of_a": "8 of 8", "same_strongest_shell": true, "mean_change_in_the_largest_principal_value_percent": 4}, "r²SCAN": {"overlap_of_the_atoms'_spins": 0.98, "shells_with_the_same_sign_of_a": "8 of 8", "same_strongest_shell": true, "mean_change_in_the_largest_principal_value_percent": 8}, "PBEsol": {"overlap_of_the_atoms'_spins": 0.94, "shells_with_the_same_sign_of_a": "8 of 8", "same_strongest_shell": false, "mean_change_in_the_largest_principal_value_percent": 25}}, "host_crystal": {"space_group": "P6_3mc", "primitive_cell_Å": ["3.1839 0.0000 0.0000", "-1.5920 2.7574 0.0000", "0.0000 0.0000 5.1846"], "supercell_matrix": [[3, -1, 1], [-2, -3, 2], [1, -2, -2]], "nearest_image_Å": 12.6}, "run_times": ["a rough start in PBEsol or PBEsol+U, an HSE06 relaxation, and the couplings in HSE06 and then in the three other methods, and in PBEsol on a mesh, in VASP (156 atoms): 12,481 s on 32 vCPUs (AMD EPYC)."]}